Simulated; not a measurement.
{"formula": "NaGaCr2O8", "space_group": "C2/m", "property": "lattice thermal conductivity", "of": {"temperature_K": 600}, "method": {"name": "the phonons' Boltzmann equation with three-phonon, four-phonon and isotope scattering, and wave-like tunnelling between branches, on forces from r²SCAN", "program": "The DFT code, phono3py 4.13 and FourPhonon 1.3, with our own scripts for the force constants", "known_error": "In our tests near 300 K, some in PBEsol, crystals that were too anharmonic for this method or had imaginary modes came out at 0.3 to 4 times the measured value."}, "notes": ["The crystal is taken as perfectly ordered, and any mixing of its elements on one kind of site, as in a solid solution, would usually lower the conductivity, and greatly if their masses differ widely.", "An element's sites are numbered in the order in which the structure lists them.", "Wavevectors q are in the reciprocal axes of the conventional cell.", "The remaining notes are on the crystal's structure and ground state.", "The gap in r²SCAN is typically 20 to 30% too narrow, by our tests."], "caution": "Some of these results are doubtful; see the notes after them.", "values": {"conductivity_W_per_m_K": null}, "structure": {"cell": {"a": 8.435, "b": 5.461, "c": 6.819, "beta": 90.57}, "sites": [["Na", "2a", 0, 0, 0], ["Ga", "2c", 0, 0, 0.5], ["Cr", "4i", 0.3624, 0, 0.7254], ["O", "4i", 0.2295, 0, 0.5501], ["O", "4i", 0.281, 0, 0.934], ["O", "8j", 0.026, 0.2474, 0.294]], "relaxed_in": "r²SCAN", "starting_structure": "a calculated one from the Materials Cloud three-dimensional crystals database, as copied in the data set Massive Atomic Diversity"}, "ground_state": {"method": "r²SCAN", "program": "dft", "energy_above_hull_meV_per_atom": 0, "magnetic_order": "none"}, "notes_on_the_results": {"notes": ["The conductivity isn't settled, since at 600 K the calculated widths of its phonons are on average 9.1% of their frequencies, and we trust this perturbation theory only up to 8%. Without four-phonon scattering, whose calculated rates are unsure once they are so high, the mean width would be 6.0%. The fitted force constants give no imaginary phonon.", "The solution itself came to 1.44 W/(m K), as a mean over directions. That and the figures below may be far off, and count as no values. In our tests, crystals that were too anharmonic mostly came out at 0.4 to 0.9 times their measured conductivities, but CuI at 4 times. The force constants were fitted to the forces in 118 randomly displaced supercells, with Born charges found by perturbation theory with r²SCAN.", "By direction, the solution came to 1.18 W/(m K) along a, 2.19 along b and 0.96 along c, and its principal values are 0.91, 1.22 and 2.19. The lowest lies 22° from c.", "The heat capacity is 2.84 MJ/(m³ K). In displacements as large as classical thermal motion's, the cubic forces are 20% of the harmonic ones. The strongest bonds set that figure, which says little of a loosely held atom. Over all the modes, most of which carry little heat, the phonons' widths are on average 9.1% of their frequencies, and would be 6.0% without four-phonon scattering. Four-phonon collisions make 34% of the scattering of those that carry the heat.", "Half of the heat is carried by phonons below 68 cm⁻¹, and nine tenths below 379, in a spectrum that reaches 1061 and whose widest gap runs from 487 to 794. Half is carried by free paths of over 2.8 nm, in modes that hold 1.5% of the heat capacity. Half is carried by phonons that are faster than 2.6 km/s, and half by those that live longer than 1.0 ps. These medians follow whichever modes still carry the heat, so more scattering can raise them. Those figures are of the mean over directions. In the worst one, half of the heat is carried by modes that hold 0.84% of the heat capacity, and the carriers' velocities have a median component that way of 1.5 km/s, and their lifetimes a median of 0.93 ps. In the best, those are 0.69%, 2.8 km/s and 1.2 ps.", "By frequency, in steps of 100 cm⁻¹ from zero, the shares of the heat are 65, 16, 6, 4, 2, 0, 0, 0 and 3%, with 5% above 900. By branch, counted from the lowest at each wavevector, the first 6 carry 15, 21, 29, 4, 3 and 2%, and the other 30 together 27%.", "These are the 8 modes with the largest shares of the heat on this mesh of 630 wavevectors, each with its number of equivalent wavevectors, its frequency, speed and lifetime, and their joint share: branch 3 at q = (0, 1/9, 0), ×2, 48 cm⁻¹, 6.8 km/s, 7.3 ps, 5.4%; branch 3 at q = (1/5, 1/9, 0), ×4, 60 cm⁻¹, 6.1 km/s, 3.0 ps, 3.5%; branch 3 at q = (0, 1/9, 1/7), ×4, 56 cm⁻¹, 6.0 km/s, 2.6 ps, 2.7%; branch 2 at q = (0, 1/9, 0), ×2, 23 cm⁻¹, 3.3 km/s, 10 ps, 1.8%; branch 2 at q = (1/5, 0, 0), ×2, 26 cm⁻¹, 3.1 km/s, 8.8 ps, 1.7%; branch 3 at q = (1/5, 1/9, −1/7), ×4, 67 cm⁻¹, 5.5 km/s, 1.8 ps, 1.4%; branch 2 at q = (0, 0, 1/7), ×2, 23 cm⁻¹, 3.2 km/s, 8.3 ps, 1.4%; branch 1 at q = (0, 1/9, 0), ×2, 19 cm⁻¹, 2.9 km/s, 10 ps, 1.4%. The modes nearest Γ also stand for the longer waves that the mesh misses, so their shares, and those of the lowest frequencies, depend on the mesh. The four-phonon rates are sampled at random, so the lifetime and share of a mode that is scattered mostly that way can be far off.", "It would be 45% higher without four-phonon scattering, the same with one isotope of each element, and 1% lower by relaxation times, which treat every collision as resisting the flow. Tunnelling between modes gives 38% of it, or 0.55 W/(m K), which is left out of the shares of the heat above. Our own correction for the longest sound waves, which phono3py's mesh samples poorly, gives 7% of the conductivity. In grains of 100 nm, whose walls scatter every phonon, it is 1.36 W/(m K), or 94% as much. That includes 0.55 W/(m K) of tunnelling, which was calculated again with the walls' scattering added to the modes' widths. Of the heat in those grains, tunnelling aside, half is carried below 75 cm⁻¹ and nine tenths below 396, and the lowest three branches carry 62%. With tunnelling, the conductivity within such a grain is 1.13 W/(m K) along a, 2.04 along b and 0.92 along c. Tunnelling isn't calculated again for the mean values without four-phonon scattering and with one isotope of each element, but is held at 0.55 W/(m K).", "By the fitted force constants, the lowest optical mode at Γ is 113 cm⁻¹, moving the atoms mostly along b, with 57% of its kinetic energy on Na and 40% on O (20% on O3 and 19% on O2); and the lowest mode of the waves that double the cell, at the zone-boundary point q = (1, 0, 0), is 37 cm⁻¹, with 46% of its kinetic energy on O (23% on O2 and 18% on O3), 25% on Ga and 18% on Na. Under 40 cm⁻¹ the fit can be off by tens of cm⁻¹, and can hide a weak instability. A mode can be low because its atoms are heavy, so these shares needn't show which atom is held most loosely.", "At 600 K its phonons are strongly damped. Heat then also shifts their frequencies, which is left out, and can change the value by a third or more.", "A separate calculation of its harmonic spectrum, by frozen waves, found no imaginary mode at its own wavevectors."]}, "run_times": {"this_property": ["Drawing of randomly displaced supercells: 1 s on 4 vCPUs (AMD EPYC).", "r²SCAN single point, 74 runs: from 12 s (36 atoms, 2×2×2 k-mesh) to 34 s (48 atoms, 2×2×2 k-mesh) on 4 vCPUs, summing to 25 min.", "r²SCAN single point, 48 runs (60 atoms): from 8 s (6 k-points) to 16 s (2×2×2 k-mesh) on 16 vCPUs (AMD EPYC), summing to 9.1 min.", "r²SCAN DFPT permittivity and Born charges with their ground state (12 atoms, 96 k-points, further k-points of its own for the field's response): 10 s on 16 vCPUs (AMD EPYC).", "phono3py and FourPhonon, phonon Boltzmann transport with three-phonon scattering and randomly sampled four-phonon processes, after a fit of force constants to given forces (12 atoms, 630 three-phonon q-points): 8.0 min on 16 vCPUs (Intel Xeon).", "Together these used 6.3 vCPU-hours."]}}